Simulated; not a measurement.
{"formula": "Sb", "space_group": "R-3m", "property": "surface energy and work function", "of": {"face": "(1 0 -1 1)", "termination": "Sb, with Sb at 1.66 Å beneath it as cut"}, "method": {"name": "r²SCAN+rVV10 on a slab", "program": "dft", "known_error": "In our r²SCAN tests, work functions were 0.2 eV too low on average and up to 0.7 (37 faces of 16 crystals), and five elements' mean surface energies within 21% of measurement; compounds' are untested."}, "notes": ["The surface stress is rough: in our test on one face of a metal, it went from 0.8 to 1.9 N/m with the mesh and the thickness.", "Layers, chains or molecules can stay where the learned potential left them, with forces under the limit, so the outer atoms' moves are unsure.", "The cut breaks 5.8 Sb–Sb (2.92 Å) bonds per nm², besides 11.6 Sb–Sb (3.38 Å) contacts, for the two new faces together.", "The slab is bare and stoichiometric. A learned potential (PET-OMat) chose its cut and starting positions, from which r²SCAN+rVV10 relaxed it, with its middle held. A reconstruction may have been missed, and no other thickness was tried.", "The values leave out spin–orbit coupling."], "values": {"surface_energy_J_per_m2": 0.58, "work_function_eV": 4.62, "tensile_surface_stress_averaged_over_directions_N_per_m": 2.5, "outer_atoms_move_out_from_slab_middle_A": {"Sb": 0.06}}, "measured": ["The measured work function is 4.6 eV, from the energies of photoelectrons, on a crystalline evaporated film (Apker et al., Physical Review, 1949).", "A measured value depends on the face, and on how clean and flat the surface was.", "Measured on Sb (R-3m): work function 4.55 eV (polycrystal, preferred literature value).", "Measured on Sb (rhombohedral, R-3m): work function 4.6 eV.", "Measured on Sb (R-3m): work function 4.56 eV (approximate, photoelectric threshold)."], "structure": {"cell": {"a": 4.328, "c": 11.342}, "sites": [["Sb", "6c", 0, 0, 0.2333]], "relaxed_in": "r²SCAN+rVV10", "starting_structure": "a measured one from the Crystallography Open Database", "slab": {"atoms": 8, "thickness_A": 14.2, "surface_cell": {"a": 4.33, "b": 4.53, "gamma": 118.5}}}, "ground_state": {"method": "r²SCAN+rVV10", "program": "dft", "energy_above_hull_meV_per_atom": 0, "magnetic_order": "none"}, "run_times": {"this_property": ["The learned potential PET-OMat, screening and relaxations of candidate slabs, 3 runs (at most 112 atoms): from 21 s (1 face) to 71 s (12 faces) on 16 vCPUs (AMD EPYC), summing to 2.0 min.", "r²SCAN+rVV10 relaxation in a fixed cell, 3 runs (cell with vacuum): from 21 s (8 atoms, 81 k-points, 4 steps) to 55 s (8 atoms, 81 k-points, 5 steps) on 16 vCPUs (AMD EPYC), summing to 2.0 min.", "r²SCAN+rVV10 single point, 4 runs: from 30 s (2 atoms, 3,211 k-points) to 52 s (2 atoms, 3,276 k-points) on 4 vCPUs, summing to 2.6 min.", "r²SCAN+rVV10 single point, 2 runs (cell with vacuum): 24 s (8 atoms, 169 k-points) and 26 s (10 atoms, 156 k-points) on 16 vCPUs (Intel Xeon).", "Together these used 88 vCPU-minutes.", "These runs were for 3 cuts of its faces together."]}}